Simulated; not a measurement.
{"formula": "BaZr4(PO4)6", "space_group": "R-3", "property": "point defect", "of": {"defect": "Ba on Zr's site", "site": ["Zr", "6c", 0, 0, 0.1509]}, "method": {"name": "HSE06 supercell at one k-point, with the atoms held where r²SCAN left them after a search in PBEsol, and corrected for its size", "program": "VASP 6.6.1, with our DFT code for the band gap and the permittivities, and pydefect 0.10.1 for the correction", "known_error": "This sort of defect wasn't checked systematically, but donors' levels deeper than 0.1 eV were 0.3 eV from measured ones on average, and anion vacancies' 0.5 eV; it binds localised holes less deeply than our study in r²SCAN, by up to 2 eV in the widest gaps."}, "notes": ["Only the nearest neighbours are listed, so longer bonds may be left out.", "The remaining notes are on the crystal's structure and ground state.", "The gap in r²SCAN is typically 20 to 30% too narrow, by our tests."], "caution": "Some of these results are doubtful; see the notes after them.", "values": {"host_band_gap_eV": 6.43, "stable_charges": [0, -1, -2], "further_charges_may_be_stable": true, "transition_levels": [{"charges": "0/-1", "above_valence_band_eV": null, "below_conduction_band_eV": null}, {"charges": "-1/-2", "above_valence_band_eV": 1.41, "below_conduction_band_eV": 5.02}]}, "structure": {"cell": {"a": 8.673, "c": 24.121}, "sites": [["Ba", "3a", 0, 0, 0], ["Zr", "6c", 0, 0, 0.1509], ["Zr", "6c", 0, 0, 0.3522], ["P", "18f", 0.0049, 0.2885, 0.7483], ["O", "18f", -0.0201, 0.1818, 0.8013], ["O", "18f", -0.0047, 0.8129, 0.9073], ["O", "18f", 0.0733, 0.223, 0.7002], ["O", "18f", 0.0573, 0.2194, 0.3989]], "relaxed_in": "r²SCAN", "starting_structure": "a measured one from the Crystallography Open Database"}, "ground_state": {"method": "r²SCAN", "program": "our DFT code", "energy_above_hull_meV_per_atom": 0, "magnetic_order": "none"}, "notes_on_the_results": {"notes": ["Charges from +2 to −2 were calculated, in a supercell of 105 atoms whose images lie 9.5 Å apart. There, at one mean-value k-point, away from Γ, VASP relaxed 23 defect structures with PBEsol, and then, with r²SCAN, the best at each charge that the defect held. A relaxation stops, often at its first step in the second functional, once it is predicted to gain under 4 meV more in the first or 8 meV in the second, and that gain is counted. One that runs out of steps may have up to 50 meV left. The size correction (after Kumagai and Oba) uses a static permittivity of 9.3 to 12.1 by axis. Of two sites it is on the one that is lowest at a charge of −2, by 0.22 eV in PBEsol. Its other charges were started only there, and on another site its levels may differ.", "VASP then ran HSE06 on two of the defect's structures and on the perfect cell, with the atoms held. Those are the states that were stable in r²SCAN or might become so, and the hybrid hasn't tested any other charge. The valence-band top is the perfect cell's highest level, moved by r²SCAN's step from its k-point to the true top, and the gap of 6.4 eV is HSE06's by our DFT code.", "As the Fermi level rises through the gap, the defect's charge goes from 0 to −1, then −2. (0/−1) isn't settled: at a charge of 0, a further hole may well be held like the one before it, but this method can't show by how much. (−1/−2) lies 1.41 eV above the valence-band top and 5.02 eV below the conduction-band bottom. It isn't known whether the defect can turn positive.", "Counting from the valence-band top, the study from r²SCAN's energies, in the same gap, has (0/−1) not settled; (−1/−2) at 2.34 eV. That study's energy at a charge of −1 isn't plain r²SCAN's, whose self-interaction tends to spread a carrier. The trapped hole's energy is taken from its orbital, as calculated in the same structure without that carrier.", "At a charge of −2, it has 6 O at 2.51 to 2.73 Å, where Zr had 6 O at 2.03 to 2.13 Å, and lies 0.5 Å off the site, and 2 O atoms have moved 1.2 Å away from the defect's site. At a charge of −1, with one unpaired electron and 74% of the atoms' spin on one O, it has 6 O at 2.56 to 2.73 Å, where Zr had 6 O at 2.03 to 2.13 Å, and lies 0.5 Å off the site, and 3 O atoms have moved 0.9 to 1.2 Å away from the defect's site.", "With self-interaction taken out, the study in r²SCAN traps a hole 2.34 eV from the valence-band top, at a charge of −1. Methods can differ by half an eV or more on such a carrier, even on one structure.", "HSE06 often makes so wide a gap too narrow, by a few tenths of an eV or, in the widest, by over 2 eV, so levels may lie further from one edge or both than is given, and one just inside the true gap may be missed."]}, "run_times": {"this_property": ["Our DFT code, r²SCAN single point (35 atoms, 25 k-points): 15 s on 4 vCPUs (AMD EPYC).", "Our DFT code, HSE06 single point with band energies (35 atoms, 16 k-points, bands at 2 k-points): 2.0 min on 16 vCPUs (AMD EPYC).", "Our DFT code, r²SCAN single point with band energies (35 atoms, 50 k-points, bands at 4 k-points): 12 s on 16 vCPUs (AMD EPYC).", "Our DFT code, r²SCAN DFPT Γ-point phonons, permittivity and Born charges with their ground state (35 atoms, 25 k-points, further k-points of its own for the field's response): 83 s on 16 vCPUs (AMD EPYC).", "pydefect, finite-size charge corrections, 37 runs: 2 to 8 s each on 4 vCPUs, summing to 2.2 min.", "Its runs, timed or not, include those on the perfect crystal, and the semilocal search for the defect's structures."]}}